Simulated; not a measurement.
{"formula": "BiIn2GaS6", "space_group": "P2_1/m", "property": "surface energy and band edges", "of": {"face": "(0 0 1)", "termination": "S, with S at 0.39 Å and Bi at 0.47 Å beneath it as cut"}, "method": {"name": "r²SCAN+rVV10 on a slab, with HSE06 for the band edges that are marked so", "program": "dft", "known_error": "In our tests on ten faces, ionisation energies were on average 0.4 eV off in HSE06 and 0.8 in r²SCAN, and up to 1.1 and 1.7 too low (MgO), and seven faces' affinities 0.3 and 0.4 eV off on average, and up to 0.9 and 1.2; the surface energy is untested."}, "notes": ["The band edges are the crystal's own, and leave out the face's states in the gap.", "Layers, chains or molecules can stay where the learned potential left them, with forces under the limit, so the outer atoms' moves are unsure.", "The cut breaks 4.7 In–S (2.59 Å) bonds per nm², besides 9.4 Bi–S (3.11 Å) contacts, for the two new faces together.", "The slab is bare and stoichiometric. A learned potential (PET-OMat) chose its cut and starting positions, from which r²SCAN+rVV10 relaxed it, with its middle held. A reconstruction may have been missed.", "The remaining notes are on the crystal's structure and ground state.", "Without spin–orbit coupling, the gap in r²SCAN+rVV10 of a compound of Pb, Bi or Po can be far wider than the real one, as it is in PbTe and Bi₂Te₃.", "With spin–orbit coupling a gap in r²SCAN+rVV10 is usually too narrow, so it needn't be nearer the real one than the gap without."], "values": {"surface_energy_J_per_m2": 0.53, "ionisation_energy_eV": 6.33, "electron_affinity_eV": 4.11, "ionisation_energy_hse06_eV": 6.63, "electron_affinity_hse06_eV": 3.92, "gap_at_face_eV": 1.88, "empty_surface_states_below_conduction_bottom_eV": 0.34, "tensile_surface_stress_averaged_over_directions_N_per_m": 0.9, "outer_atoms_move_out_from_slab_middle_A": {"S": 0.16}}, "structure": {"cell": {"a": 11.186, "b": 3.8, "c": 12.283, "beta": 116.81}, "sites": [["Bi", "2e", 0.0936, 0.25, 0.388], ["In", "2e", 0.2401, 0.25, 0.7764], ["In", "2e", 0.4498, 0.25, 0.3563], ["Ga", "2e", 0.6666, 0.25, 0.9058], ["S", "2e", 0.0109, 0.25, 0.7803], ["S", "2e", 0.2381, 0.25, 0.1309], ["S", "2e", 0.4584, 0.25, 0.7336], ["S", "2e", 0.6418, 0.25, 0.0769], ["S", "2e", 0.656, 0.25, 0.5688], ["S", "2e", 0.8593, 0.25, 0.396]], "relaxed_in": "r²SCAN+rVV10", "starting_structure": "a calculated one from the Materials Project", "slab": {"atoms": 40, "thickness_A": 21.9, "surface_cell": {"a": 3.8, "b": 11.19, "gamma": 90.0}}}, "ground_state": {"method": "r²SCAN+rVV10", "program": "dft", "energy_above_hull_meV_per_atom": 0, "magnetic_order": "none"}, "notes_on_the_results": {"notes": ["The values leave out spin–orbit coupling, which takes the crystal's gap from 2.22 to 1.91 eV, and can move both band edges."]}, "run_times": {"this_property": ["The learned potential PET-OMat, first guess at the structure, which DFT may not use (20 atoms): 8 s on 4 vCPUs (Intel Xeon).", "The learned potential PET-OMat, screening and relaxations of candidate slabs, 3 runs (at most 128 atoms): from 49 s (1 face) to 5.2 min (13 faces) on 16 vCPUs, summing to 7.1 min.", "r²SCAN+rVV10 relaxation in a fixed cell, 6 runs (cell with vacuum): from 16 s (40 atoms, 5 k-points, 6 steps) to 53 s (60 atoms, 10 k-points, 6 steps) on 16 vCPUs (AMD EPYC), summing to 3.5 min.", "r²SCAN+rVV10 single point, 6 runs (cell with vacuum): from 16 s (40 atoms, 4 k-points) to 34 s (40 atoms, 6 k-points) on 16 vCPUs, summing to 2.5 min.", "r²SCAN+rVV10 single point, 6 runs: from 16 s (20 atoms, 36 k-points) to 31 s (20 atoms, 12 k-points, cell with vacuum) on 4 vCPUs, summing to 2.3 min.", "r²SCAN+rVV10 single point with band energies, 3 runs (cell with vacuum): from 37 s (40 atoms, 12 k-points, bands at 21 k-points) to 64 s (60 atoms, 12 k-points, bands at 21 k-points) on 16 vCPUs (AMD EPYC), summing to 2.3 min.", "r²SCAN+rVV10 single point with band energies, 2 runs (20 atoms, bands at 1 k-point): 14 s (18 k-points) and 18 s (20 k-points) on 4 vCPUs (AMD EPYC).", "HSE06 single point with band energies (20 atoms, 20 k-points, bands at 5 k-points): 24 s on 32 vCPUs (AMD EPYC).", "HSE06 single point, 3 runs (cell with vacuum): from 5.2 min (20 atoms, 8 k-points) to 9.0 min (40 atoms, 4 k-points) on 16 vCPUs (AMD EPYC), summing to 22 min.", "Together these used 10 vCPU-hours.", "These runs were for 3 cuts of its faces together."]}}